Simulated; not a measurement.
{"formula": "ZnMoO2", "space_group": "R-3m", "property": "magnetic ground state among collinear orders", "method": {"name": "r²SCAN+U (U = 2.7 eV on Mo)", "program": "dft", "known_error": "On oxides and halides with a U in our tests, it told rightly whether a magnet has a net moment or is an antiferromagnet in 158 of 184, missed measured ordered moments by 0.3 μB on average, and gave an order to 10 of 11 that really have none. Its competing phases and elements may have used one too. Put on one zero, their energies agreed within 0.13 meV per atom in nine of ten, but about one magnetic run in fifty ended in another state."}, "notes": ["The moments are spins alone, and a site's is that within a sphere whose radius is about 0.4 of its atom's shortest bond. That holds only a third to three quarters of a 4d or 5d ion's spin."], "caution": "Some of these results are doubtful; see the notes after them.", "values": {"magnetic_order": "antiferromagnetic", "kind_of_order_is_decided_in_this_method": true, "net_moment_μB_per_formula_unit": 0.0, "site_moments_μB": {"Mo": [1.71, -1.71]}, "list_of_orders": [{"order": "the ground state's order (spins opposed in 2/3 of the Mo–Mo pairs at 3.25 Å, 1/3 at 5.64 Å and 2/3 at 6.32 Å)", "energy_meV_per_magnetic_atom": -39}, {"order": "spins opposed in 2/3 of the Mo–Mo pairs at 3.25 Å, 1/3 at 5.64 Å and half at 6.32 Å", "energy_meV_per_magnetic_atom": -37}, {"order": "spins opposed in 2/3 of the Mo–Mo pairs at 3.25 Å, 2/3 at 5.64 Å and 1/3 at 6.32 Å", "energy_meV_per_magnetic_atom": -33}, {"order": "spins opposed in 2/3 of the Mo–Mo pairs at 3.25 Å, 1/3 at 5.64 Å and 1/3 at 6.32 Å", "energy_meV_per_magnetic_atom": -32}, {"order": "parallel spins", "energy_meV_per_magnetic_atom": 0}]}, "structure": {"cell": {"a": 3.168, "c": 18.566}, "sites": [["Zn", "3a", 0, 0, 0], ["Mo", "3b", 0, 0, 0.5], ["O", "6c", 0, 0, 0.1075]], "relaxed_in": "r²SCAN+U (U = 2.7 eV on Mo)", "starting_structure": "a calculated one from the Alexandria database"}, "ground_state": {"method": "r²SCAN+U", "program": "dft", "energy_above_hull_meV_per_atom": 293}, "notes_on_the_results": {"notes": ["By their coarse meshes of k-points, the list's energies can be several meV off.", "The lowest calculated mixture of competing phases rests on the fitted energy of Mo, with which that metal's compounds are usually off by 0.1 eV for each of its atoms, and seldom by over 0.3. Alloys and other metal-rich compounds of Mo are left out in r²SCAN+U, and one of them might lower the mixture.", "Spins are opposed in 2/3 of the Mo–Mo pairs at 3.17 Å.", "This is the lowest state found from ten collinear starts. The list's distances and energies, per Mo, are from rougher runs with fewer k-points, on the structure relaxed from parallel spins. With the two compared states relaxed and with the full k-points, this state lies 88 meV per Mo below parallel spins. The list leaves out further states, from −31 up.", "By our own fit to the orders' energies, the Mo–Mo pairs at 3.25 Å favour opposed spins, yet this order has 1/3 of them parallel. So a non-collinear order, which this search leaves out, may be lower on the undistorted crystal, although this order's distortion can make up for that.", "In its magnetic order, a distortion strains the crystal by up to 1.5% and shifts atoms by up to 0.06 Å, which is averaged out in the structure that is given.", "The electrons with a U may settle in several states, and this is the lowest that a search found in this cell.", "The crystal comes out as a metal with its U, which suits insulators: a U favours moments, and an order of charges or orbitals that would open a gap can be missed.", "A U works against bonds between atoms of Mo or W, and favours moments in their place: in our tests with r²SCAN, it removed the pairs of MoO₂'s measured structure, and took the real La₂Mo₂O₇ from 9 to 67 meV per atom above the hull. Here such atoms have moments and lie near enough to bond, so those moments, the structure and any gap may be false, and the crystal may seem more stable than it is."]}}